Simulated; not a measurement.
{"formula": "Sr2IrIn6", "space_group": "P-3m1", "property": "Mössbauer parameters", "of": {"nucleus": "193Ir"}, "method": {"name": "r²SCAN", "program": "dft", "known_error": "These runs use's own PAW data, which differ from the ground state's."}, "notes": ["Spin–orbit coupling is left out, which can move the gradients at and beside Ir and In. In our tests it moved some heavy elements' by next to nothing, and Bi's in Bi₂Se₃ by over half."], "structure": {"cell": {"a": 6.613, "c": 6.146}, "sites": [["Sr", "2d", "1/3", "2/3", 0.178], ["Ir", "1a", 0, 0, 0], ["In", "6i", 0.1708, 0.8292, 0.6919]], "relaxed_in": "r²SCAN", "starting_structure": "a calculated one from the Alexandria database"}, "values": {"sites": {"Ir": {"isomer_shift_mm_per_s": -0.54, "quadrupole_splitting_mm_per_s": -1.16, "Vzz_1e21_V_per_m2": -7.53, "asymmetry": 0, "Vzz_axis": "along c"}}}, "ground_state": {"method": "r²SCAN", "program": "dft", "energy_above_hull_meV_per_atom": 98, "magnetic_order": "none"}, "notes_on_the_results": {"notes": ["The parameters are for atoms at rest. Velocities are for the γ ray of 73 keV. The splitting has the sign of eQVzz, for the ground level's tabulated quadrupole moment Q of +751 mb (Stone, IAEA, INDC(NDS)-0833, 2021).", "By Löwdin's projections in the DFT code, Ir's d orbitals hold 8.19 electrons, and dxy + dx²−y² − (dxz + dyz)/2 − dz² is −0.03, with z along the axis of Vzz. These counts move charge from anions to cations, so they compare only between sites with like neighbours, and to about 0.03 electron. A positive imbalance makes Vzz more positive, but uneven p orbitals, which aren't counted, often outweigh it.", "The isomer shift is against Ir metal, from the density at the nucleus by a straight line that is fitted to the measured shifts of 7 sites. So few sites make the known error itself unsure, and five of them are complex ions, which we calculated in salts of our own choice."]}, "run_times": {"this_property": ["r²SCAN single point with electric field gradients (9 atoms, 2,058 k-points): 41 s on 4 vCPUs (Intel Xeon).", "r²SCAN single point with electric field gradients on a coarser k-mesh as a check (9 atoms, 900 k-points): 19 s on 4 vCPUs (Intel Xeon).", "r²SCAN single point (9 atoms, 486 k-points): 27 s on 4 vCPUs (AMD EPYC).", "Together these used 5.8 vCPU-minutes."]}}